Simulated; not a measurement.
{"formula": "Y(SeO4)Cl", "space_group": "C2/m", "property": "relaxed structure and formation energy", "method": {"name": "r²SCAN", "program": "dft", "known_error": "On oxides and halides in our tests, it missed measured formation enthalpies by 0.07 eV per atom and volumes by 1% on average. Its competing phases and elements may have used any of our builds. Put on one zero, their energies agreed within 0.13 meV per atom in nine of ten, but about one magnetic run in fifty ended in another state."}, "notes": ["A learned potential took the relaxation's first steps, and DFT finished it. No distortion of lower symmetry was looked for, except any that an order of spins or orbitals brings, so the crystal may be unstable against one.", "The hull is built from a list of measured and predicted phases of these elements, in the same method. Most of those were relaxed by a learned potential and then loosely by DFT, which in a few left the potential's cell as it was.", "In our tests the cohesive energies of 22 transition metals missed by 0.4 eV per atom on average, and a compound carries its elements' errors in proportion.", "A label such as O1 counts that element's sites, in the structure's order.", "The formation energy is relative to hcp Y (ferromagnetic in r²SCAN, unlike the real metal; the moments lower that metal by about 40 meV per Y atom), trigonal Se, Cl₂ molecules and O₂ molecules.", "Our list of phases has no other structure of this formula, so none was compared.", "The gap in r²SCAN is typically 20 to 30% too narrow, by our tests."], "values": {"formation_energy_eV_per_atom": -1.912, "energy_above_hull_meV_per_atom": 0, "cohesive_energy_eV_per_atom": 4.67, "band_gap_eV": 3.57, "gap_is_direct": false, "least_direct_gap_eV": 3.6, "density_g_per_cm3": 3.97, "volume_Å3_per_atom": 15.98, "magnetic_order": "none", "dimensions_of_bonding": 3, "is_polar": false, "nearest_neighbours_Å": {"Se–O": 1.61, "Y–O": 2.31, "Y–Cl": 2.68}, "neighbours": {"Y": "6 O (3 at 2.31, 1 at 2.36 and 2 at 2.50 Å) and 2 Cl at 2.68 and 2.71 Å", "Se": "4 O (2 at 1.61 and 2 at 1.67 Å) [SeO₄ tetrahedron, angles 98 to 113°]", "Cl": "2 Y at 2.68 and 2.71 Å (106° apart)", "O1": "1 Se at 1.61 Å and 1 Y at 2.31 Å", "O2": "1 Se at 1.61 Å and 1 Y at 2.36 Å", "O3": "1 Se at 1.67 Å and 2 Y at 2.31 and 2.50 Å"}, "lowest_mixture_of_other_formulas": [{"formula": "Y(SeO3)Cl", "space_group": "Pnma", "share_of_atoms": 0.857, "formation_energy_eV_per_atom": -2.226, "structure_is_from": "the Materials Project"}, {"formula": "O2", "space_group": "C2/m", "share_of_atoms": 0.143, "formation_energy_eV_per_atom": -0.028, "structure_is_from": "the Materials Project"}], "energy_above_that_mixture_meV_per_atom": 0}, "structure": {"cell": {"a": 9.9, "b": 7.064, "c": 6.609, "beta": 104.56}, "sites": [["Y", "4i", 0.2231, 0, 0.1273], ["Se", "4i", 0.3638, 0, 0.7307], ["Cl", "4i", 0.0204, 0, 0.7646], ["O", "4i", 0.2774, 0, 0.4884], ["O", "4i", 0.4694, 0, 0.241], ["O", "8j", 0.1873, 0.3223, 0.1397]], "relaxed_in": "r²SCAN", "before_relaxation": {"source": "a calculated one from the Open Quantum Materials Database", "space_group": "C2/m", "cell": {"a": 9.884, "b": 7.056, "c": 6.617, "beta": 104.9}, "sites": [["Y", "4i", 0.2212, 0, 0.1233], ["Se", "4i", 0.3643, 0, 0.7279], ["Cl", "4i", 0.0202, 0, 0.7627], ["O", "4i", 0.2709, 0, 0.485], ["O", "4i", 0.467, 0, 0.25], ["O", "8j", 0.1856, 0.321, 0.137]]}}, "notes_on_the_results": {"notes": ["Through its 2 Cl and 6 O, Y shares edges with 3 Y and 1 Se, and corners with 4 Se. Through its 4 O, Se shares an edge with 1 Y, and corners with 4 Y.", "No moments survive from a start with parallel spins.", "The band gap is indirect, from Γ to a point near k = (0.29, 0, −0.49). The least direct gap lies at Γ. Here k is in the reciprocal axes of the conventional cell."]}, "run_times": {"relaxation_and_ground_state": ["The learned potential PET-MAD, first guess at the structure, which DFT may not use (14 atoms): 16 s on 4 vCPUs (AMD EPYC).", "r²SCAN single point, 2 runs (14 atoms): 26 s (48 k-points, spin-polarised) and 26 s (180 k-points) on 4 vCPUs (Intel Xeon).", "r²SCAN relaxation (14 atoms, 48 k-points, 7 steps): 10 s on 16 vCPUs (Intel Xeon).", "r²SCAN single point with band energies (14 atoms, 48 k-points, bands at 107 k-points): 12 s on 16 vCPUs (Intel Xeon).", "r²SCAN single point with band energies, 2 runs (14 atoms, 48 k-points): 17 s (bands at 15 k-points) and 19 s (bands at 53 k-points) on 4 vCPUs (Intel Xeon).", "Together these used 13 vCPU-minutes."]}}